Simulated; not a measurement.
{"formula": "AgAlO2", "space_group": "P6_3/mmc", "property": "self-trapping of a carrier as a small polaron", "of": {"carrier": "hole"}, "method": {"name": "r²SCAN supercell at one k-point, searched from several distortions in PBEsol, with the carrier's self-interaction avoided by taking its energy from an orbital of the distorted, neutral cell and its forces from a run with a twentieth of it, and corrected for the cell's size", "program": "VASP 6.6.1, with our DFT code for the permittivities, and pydefect 0.10.1 for the correction", "known_error": "In 34 cases in oxides and halides, of which only three were free holes, it agreed with measurement on whether a carrier traps itself."}, "notes": ["A starting distortion around a single atom was calculated for Ag and O, and for no other element.", "The remaining notes are on the crystal's structure and ground state.", "r²SCAN puts Cu's and Ag's filled d levels too high, so such a compound's gap is typically 0.8 to 1.5 eV too narrow, and can close."], "caution": "Some of these results are doubtful; see the notes after them.", "structure": {"cell": {"a": 2.88, "c": 12.26}, "sites": [["Ag", "2c", "1/3", "2/3", 0.25], ["Al", "2a", 0, 0, 0], ["O", "4f", "1/3", "2/3", 0.0779]], "relaxed_in": "r²SCAN", "starting_structure": "a measured one from the Crystallography Open Database"}, "values": {"trapping_energy_eV": 0.0}, "ground_state": {"method": "r²SCAN", "program": "our DFT code", "energy_above_hull_meV_per_atom": 0, "magnetic_order": "none"}, "notes_on_the_results": {"notes": ["The supercell has 96 atoms, and its images lie 10.0 Å apart. In that cell, at one mean-value k-point, away from Γ, VASP relaxed five starting distortions with PBEsol, and then with r²SCAN the lowest that stayed localised and the likeliest that didn't. In r²SCAN, at that k-point, the undistorted cell's highest filled orbital is 64% on Ag and 36% on O, counting only what lies within spheres about the atoms.", "No self-trapped hole was found. Held on and around one Ag (one with 2 O neighbours), it costs 0.07 eV more than a free hole at the valence-band top, and is on the verge of spreading out. So the trapping energy is given as 0, though that cost is within this method's error. A large polaron, wider than the cell, isn't ruled out."]}, "run_times": {"this_property": ["Our DFT code, r²SCAN single point (8 atoms, 128 k-points): 5 s on 4 vCPUs (AMD EPYC).", "Our DFT code, r²SCAN DFPT Γ-point phonons, permittivity and Born charges with their ground state (8 atoms, 300 k-points, further k-points of its own for the field's response): 13 s on 16 vCPUs (AMD EPYC).", "pydefect, finite-size charge corrections, 6 runs: 3 to 6 s each on 4 vCPUs, summing to 28 s."]}}